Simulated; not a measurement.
{"formula": "Cs4K3LiBr8", "space_group": "R-3m", "property": "relaxed structure and formation energy", "method": {"name": "r²SCAN+rVV10", "program": "dft"}, "notes": ["The hull is built from a list of measured and predicted phases of these elements, in the same method. Most of those were relaxed by a learned potential and then loosely by DFT, which in a few left the potential's cell as it was.", "A label such as Cs1 counts that element's sites, in the structure's order.", "The formation energy is relative to bcc Cs, bcc K, bcc Li and solid Br₂.", "Our list of phases has no other structure of this formula, so none was compared.", "The gap of a halide in r²SCAN+rVV10 is typically 25 to 35% too narrow, by our tests."], "caution": "Some of these results are doubtful; see the notes after them.", "values": {"formation_energy_eV_per_atom": -1.921, "energy_above_hull_meV_per_atom": 68, "cohesive_energy_eV_per_atom": 3.13, "band_gap_eV": 4.69, "density_g_per_cm3": 3.49, "volume_Å3_per_atom": 38.56, "magnetic_order": "none", "dimensions_of_bonding": 3, "is_polar": false, "nearest_neighbours_Å": {"Li–Br": 3.06, "K–Br": 3.24, "Cs–Br": 3.53}, "neighbours": {"Cs1": "6 Br at 3.71 Å [CsBr₆ octahedron, angles 85 to 95°]", "Cs2": "6 Br at 3.53 Å [CsBr₆ octahedron, angles 78 to 102°]", "K": "6 Br (2 at 3.24 and 4 at 3.27 Å) [KBr₆ octahedron, angles 80 to 100°]", "Li": "6 Br at 3.06 Å [LiBr₆ octahedron, angles 87 to 93°]", "Br1": "3 K at 3.24 Å and 3 Cs at 3.53 Å", "Br2": "1 Li at 3.06 Å, 2 K at 3.27 Å and 3 Cs (2 at 3.53 and 1 at 3.71 Å)"}, "lowest_mixture_of_other_formulas": [{"formula": "KBr", "space_group": "Fm-3m", "share_of_atoms": 0.375, "formation_energy_eV_per_atom": -1.979, "structure_is_from": "the Materials Project"}, {"formula": "CsBr", "space_group": "Pm-3m", "share_of_atoms": 0.312, "formation_energy_eV_per_atom": -2.06, "structure_is_from": "the Materials Project"}, {"formula": "Cs3Li2Br5", "space_group": "Imm2", "share_of_atoms": 0.312, "formation_energy_eV_per_atom": -1.931, "structure_is_from": "the Materials Project"}], "energy_above_that_mixture_meV_per_atom": 68}, "structure": {"cell": {"a": 9.437, "c": 23.997}, "sites": [["Cs", "3a", 0, 0, 0], ["Cs", "9e", 0.5, 0, 0], ["K", "9d", 0.5, 0, 0.5], ["Li", "3b", 0, 0, 0.5], ["Br", "6c", 0, 0, 0.2401], ["Br", "18h", 0.1568, 0.8432, 0.5696]], "relaxed_in": "r²SCAN+rVV10", "before_relaxation": {"source": "a calculated one from the Alexandria database", "space_group": "C2/m", "cell": {"a": 16.999, "b": 9.687, "c": 9.782, "beta": 124.7}, "sites": [["Cs", "2a", 0, 0, 0], ["Cs", "2b", 0, 0.5, 0], ["Cs", "4e", 0.25, 0.25, 0], ["K", "2c", 0, 0, 0.5], ["K", "4f", 0.25, 0.25, 0.5], ["Li", "2d", 0, 0.5, 0.5], ["Br", "4i", 0.2408, 0, 0.7224], ["Br", "4i", 0.2571, 0, 0.2747], ["Br", "8j", 0.0075, 0.2734, 0.2962]]}}, "notes_on_the_results": {"notes": ["DFT reaches this structure both by itself and after a learned potential has taken the relaxation's first steps. No distortion of lower symmetry was looked for, except any that an order of spins or orbitals brings, so the crystal may be unstable against one.", "The crystal's relaxation began in space group C2/m with 16 atoms in the primitive cell, and ended within 0.03 Å of the higher symmetry of space group R-3m.", "No moments survive from a start with parallel spins.", "Whether the band gap is direct is left open, since the calculated cell is nearly 4 copies of a smaller one, whose bands it folds together."], "on_the_method": {"known_error": "On compounds with a large volume per atom in our tests, it missed measured formation enthalpies by 0.06 eV per atom and volumes by 1.7% on average. Its competing phases and elements may have used any of our builds. Put on one zero, their energies agreed within 0.13 meV per atom in nine of ten, but about one magnetic run in fifty ended in another state."}}, "run_times": {"relaxation_and_ground_state": ["The learned potential PET-MAD, first guess at the structure, which DFT may not use (16 atoms): 10 s on 4 vCPUs (Intel Xeon).", "r²SCAN+rVV10 single point, 2 runs (16 atoms, 16 k-points, spin-polarised): 9 to 32 s each on 16 vCPUs (Intel Xeon).", "r²SCAN+rVV10 relaxation, 4 runs (16 atoms): from 10 s (16 k-points, 4 steps) to 17 s (4×4×4 k-mesh, 2 steps) on 16 vCPUs (Intel Xeon), summing to 53 s.", "r²SCAN+rVV10 single point with band energies (16 atoms, 16 k-points, bands at 51 k-points): 23 s on 16 vCPUs (Intel Xeon).", "r²SCAN+rVV10 single point with band energies (16 atoms, 16 k-points, bands at 5 k-points): 16 s on 4 vCPUs (Intel Xeon).", "Together these used 33 vCPU-minutes."]}}